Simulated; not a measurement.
{"formula": "Sr2Ir3Sb4", "space_group": "Fmmm", "property": "Mössbauer parameters", "of": {"nucleus": "121Sb"}, "method": {"name": "r²SCAN", "program": "dft", "known_error": "In our tests its isomer shifts missed 16 measured ones by 0.5 mm/s on average, and its quadrupole couplings missed 83 measured ones of various elements, three of them Sb's, by 10% in the median."}, "notes": ["The parameters are for atoms at rest. Velocities are for the γ ray of 37.13 keV. The coupling is eQVzz, for the ground level's tabulated quadrupole moment Q of −543 mb (Stone, IAEA, INDC(NDS)-0833, 2021).", "The isomer shift is against InSb, from the density at the nucleus by a straight line that is fitted to the measured shifts of 16 sites. In our tests that line put InSb itself at +0.47 mm/s, and not at zero. How well it ranks similar crystals hasn't been tested.", "Spin–orbit coupling is left out, which can move the gradients at and beside Ir and Sb. In our tests it moved some heavy elements' by next to nothing, and Bi's in Bi₂Se₃ by over half."], "values": {"sites": {"Sb": {"isomer_shift_mm_per_s": -0.38, "quadrupole_coupling_mm_per_s": 9.24, "Vzz_1e21_V_per_m2": -21.1, "asymmetry": 0.15, "Vzz_axis": "at 45° to its shortest bond (to Ir)"}}}, "structure": {"cell": {"a": 5.964, "b": 10.538, "c": 13.769}, "sites": [["Sr", "8i", 0, 0, 0.3731], ["Ir", "4a", 0, 0, 0], ["Ir", "8e", 0.25, 0.25, 0], ["Sb", "16m", 0, 0.1608, 0.1459]], "relaxed_in": "r²SCAN", "starting_structure": "a calculated one from the Alexandria database"}, "ground_state": {"method": "r²SCAN", "program": "dft", "energy_above_hull_meV_per_atom": 129, "magnetic_order": "none"}, "notes_on_the_results": {"notes": ["By Löwdin's projections, Sb's valence shell holds 1.61 s and 3.39 p electrons, of which the p orbital along the axis of Vzz holds 1.25 electrons, and the two across it 1.07 each on average. These counts move charge from anions to cations, so they compare only between sites with like neighbours, and to about 0.03 electron. In our tests an imbalance of under 0.2 electron followed the gradient poorly. In a few test crystals an s electron was worth about −19 mm/s of shift, and a p electron +1."]}, "run_times": {"this_property": ["r²SCAN single point with electric field gradients, 2 runs (9 atoms): 16 s (864 k-points) and 20 s (1,920 k-points) on 16 vCPUs (AMD EPYC).", "r²SCAN single point (9 atoms, 480 k-points): 32 s on 4 vCPUs (AMD EPYC).", "Together these used 12 vCPU-minutes."]}}